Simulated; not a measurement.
{"title": "On Co(0001) with an adatom, one Co atom takes 2 tfac", "sort": "ligands on a metal's adatom", "process": "A model of a step in thermal atomic layer etching. Materials and reagents are varied systematically, so this pair needn't be a known or workable etch.", "surface": "Co(0001) with an adatom. The reacting atom is the added Co. It starts with 3 Co as neighbours.", "notation": "Each energy is that of its equation's right side less the left, so it's negative where energy is released. What isn't in square brackets is a gas. tfac is trifluoroacetylacetonate.", "series": [{"series": "On metals with an adatom, a metal atom takes 2 tfac", "what_changes": "the surface", "here": "Co(0001) with an adatom"}, {"series": "On Co(0001) with an adatom, one Co atom takes 2 of an anionic ligand", "what_changes": "the ligand", "here": "tfac"}, {"series": "On Co(0001) with an adatom, one Co atom takes one tfac after another", "what_changes": "their number", "here": 2}], "method": {"slab": "The slab was cut from the crystal at r²SCAN+rVV10's lattice, with 3 atomic layers, of which the lowest is held at the bulk's places. One further atom sits where the crystal would go on. For this record DFT relaxed all but the 25 held atoms of the slab's 76 (Co₇₆), in a periodic cell of 12.32 by 12.32 Å at 60° (1.31 nm²) that is 25 Å high.", "dft": "Plane-wave PAW DFT in our DFT code, with a cutoff of 570 eV (around which the plane waves fade out), a 3×3 mesh of k-points centred on Γ, Gaussian smearing of 0.1 eV and a dipole correction. Each gas is one molecule in a box, at the same cutoff. Structures were converged on r²SCAN+rVV10's own forces, to 0.03 eV/Å unless a doubt says otherwise, by our optimiser, in which a learned potential only chooses the next point. Each energy is then a single point with a search for lower electronic states, magnetic ones included. That search keeps the metal's magnetic order.", "search": "Each changed surface was searched with the potential PET-MAD-S 1.6, learned from r²SCAN without spin, with D3(BJ) added, in 144 to 192 relaxations from random starts, short hot dynamics and ligands placed anew. The lowest forms were then annealed and ranked again by a second learned potential, for further starts. Only forms in which every ligand is whole and bonded to the reacting atom, and no other metal atom has moved by over 1.6 Å, were counted. Each ligand also had to be no more than 0.3 Å further from the adatom than from the terrace. Molecules' shapes and spins were searched with the learned potential OrbMol-v2. DFT relaxed the lowest one or few of each, and its own lowest is given. A lower form may exist.", "crystal": "The bulk crystal is Co in the space group P6_3/mmc, relaxed in r²SCAN+rVV10, with a 22×22×12 mesh of k-points."}, "known_errors": ["This sort of step hasn't been checked against measurements on surfaces.", "A search with twice the effort and another seed led DFT to a form of one of the changed surfaces over 0.1 eV lower in 11 of 46 repeated cases (by up to 1.33 eV). Those repeats were made without any deeper search. On halides, slabs with 1.5 to 2.1 times the atoms changed 12 cases' energies by 0.076 eV on average (2.1% of their mean size), and by at most 0.22. VASP, on the same structures and where it found the same total moments, changed 26 cases' energies by 0.035 eV on average (1.3% of their mean size), and by at most 0.18. A finer k-mesh changed 24 cases' energies by 0.007 eV on average (0.2% of their mean size), and by at most 0.08.", "Molecules and crystals passed our check of the changes between like cases, against measured or tabulated enthalpies, which include the vibrations that these energies lack. r²SCAN+rVV10's mean errors, with their shares of the enthalpies' mean size, were 0.17 eV (5%) for 19 sublimations of halides, 0.10 eV (9%) for 13 gaseous dimers and adducts, 0.31 eV (33%) for 9 gas reactions that each exchange two to four F for Cl (half of it from InF₃ alone) and 0.33 eV (35%) for 4 reactions that form gaseous acetylacetonates. In the first two groups its values mostly lie above the enthalpies. On r²SCAN+rVV10's structures the four shares were 4, 8, 50 and 52% in HSE06-D3(BJ); 11, 10, 39 and 46% in rev-vdW-DF2; 43, 42, 41 and 53% in RPBE; 4, 5, 35 and 24% in ωB97M-V.", "Energies are electronic ones, extrapolated to no smearing, with no zero-point, thermal or entropy terms and no spin–orbit coupling. They hold for this slab and coverage, and the slab's size wasn't varied for this case.", "These are differences between minima. No barrier was calculated, nor any decomposition of the ligands, and each gas is the one written molecule, though some would condense or form larger ones."], "doubts": ["Some of these results are doubtful; see the notes after them."], "values": [{"quantity": "energy to take up the last ligand from its acid", "definition": "[the surface with 1 tfac on its Co atom] + Htfac → [the surface with 2 tfac on its Co atom] + 0.5 H₂", "eV": {"r²SCAN+rVV10": -2.42, "rev-vdW-DF2": -1.85, "RPBE": 0.42}}, {"quantity": "energy for the atom to leave with its ligands", "definition": "[the surface with 2 tfac on its Co atom] → [the surface without its Co atom] + Co(tfac)₂", "eV": {"r²SCAN+rVV10": 3.8, "rev-vdW-DF2": 2.98, "RPBE": -1.35}, "agreement": "The 2 methods with dispersion agree on the sign, and span 0.82 eV, or 22% of r²SCAN+rVV10's value. RPBE, without dispersion, has the opposite sign to r²SCAN+rVV10."}, {"quantity": "energy of the whole removal from this site", "definition": "[the starting surface] + 2 Htfac → [the surface without its Co atom] + Co(tfac)₂ + H₂", "eV": {"r²SCAN+rVV10": -0.61, "rev-vdW-DF2": -0.01, "RPBE": -0.06}, "agreement": "The 2 methods with dispersion agree on the sign, and span 0.60 eV, or 98% of r²SCAN+rVV10's value. RPBE, without dispersion, has the same sign as r²SCAN+rVV10."}, {"quantity": "energy of the whole removal from the bulk crystal", "definition": "[one Co atom's share of the bulk crystal] + 2 Htfac → Co(tfac)₂ + H₂", "eV": {"r²SCAN+rVV10": 0.25, "rev-vdW-DF2": 1.07, "RPBE": 0.78}, "agreement": "The 2 methods with dispersion agree on the sign, and span 0.82 eV, at least twice the size of r²SCAN+rVV10's value. RPBE, without dispersion, has the same sign as r²SCAN+rVV10."}], "notes": ["In the surface with 1 tfac on its Co atom one tfac has a Bader charge of -1.5, so the surface has reduced it, and it's no longer a plain singly charged anion.", "In the surface with 2 tfac on its Co atom one tfac has a Bader charge of -1.5, so the surface has reduced it, and it's no longer a plain singly charged anion.", "For Co(tfac)₂, a form whose total moment is 2 μB smaller lies only 0.16 eV higher in r²SCAN+rVV10. The other methods didn't calculate it."], "states": {"about": "All of these are r²SCAN+rVV10's, unless a key names another method. An atom's number is its place in the cell, and a bonded neighbour is any atom within about 1.3 times the sum of the covalent radii. Atoms' moments are Hirshfeld's. Where a molecule has no bound empty level, its LUMO is a state of its box. A d band's centre is taken from 10 eV below the Fermi level to 5 eV above. The dipole is the whole cell's, and is positive where its positive end is on top. Numbers differ from state to state. Positions are those of the reacting atom, its ligands and their bonded neighbours, or of the atoms around a vacancy, with the vacuum along +z.", "each": [{"state": "the starting surface", "formula": "Co₇₆", "bonded_neighbours_Å": {"Co76": "Co69 2.24, Co68 2.25, Co64 2.25"}, "bonds_that_tie_it_to_the_surface_Å": {"Co76": [2.24, 2.25, 2.25]}, "bader_charges_e": {"Co76": 0.11}, "moments_muB": {"cell": 134.24, "Co76": 2.3}, "work_function_eV": 4.73, "d_band_centres_from_the_fermi_level_eV": {"Co76": -2.08}, "cell's_moment_by_method_muB": {"r²SCAN+rVV10": 134.2, "rev-vdW-DF2": 128.9, "RPBE": 128.9}, "dipole_e_Å": 0.25, "positions_Å": "Co64 9.86 4.18 9.93; Co68 8.59 6.41 9.95; Co69 11.16 6.42 9.93; Co76 9.89 5.67 11.62"}, {"state": "the surface with 1 tfac on its Co atom", "formula": "Co₇₆C₅H₄O₂F₃", "other_starts_relaxed_by_dft_lie_higher_by_eV": [0.01, 0.07, 0.09], "bonded_neighbours_Å": {"Co76": "O77 1.95, O86 2.06, Co69 2.30, Co64 2.33, Co68 2.57, Co65 2.61"}, "bonds_that_tie_it_to_the_surface_Å": {"Co76": [2.3, 2.33, 2.57, 2.61]}, "ligands'_bonds_to_metal_atoms_Å": ["tfac: O77–Co65 2.01, O77–Co76 1.95, C78–Co70 1.99, C84–Co74 2.09, O86–Co73 2.09, O86–Co76 2.06"], "rise_from_its_starting_place_Å": 0.07, "bader_charges_e": {"Co76": 0.6, "O77": -1.15, "O86": -1.17, "sum over the ligands": -1.51}, "moments_muB": {"cell": 133.3, "Co76": 2.25, "O77": 0.06, "O86": 0.04}, "work_function_eV": 4.6, "d_band_centres_from_the_fermi_level_eV": {"Co76": -1.95}, "dipole_e_Å": 0.34}, {"state": "the surface with 2 tfac on its Co atom", "formula": "Co₇₆C₁₀H₈O₄F₆", "other_starts_relaxed_by_dft_lie_higher_by_eV": [0.0, 0.01, 0.11], "bonded_neighbours_Å": {"Co76": "O77 1.92, O100 1.92, O91 2.09, O86 2.11, Co69 2.35, Co64 2.38, Co65 2.76, Co68 2.76"}, "bonds_that_tie_it_to_the_surface_Å": {"Co76": [2.35, 2.38, 2.76, 2.76]}, "ligands'_bonds_to_metal_atoms_Å": ["tfac: O77–Co65 2.04, O77–Co76 1.92, C78–Co70 1.97, C83–Co70 2.20, C84–Co74 2.04, O86–Co69 2.12, O86–Co73 2.08, O86–Co76 2.11", "tfac: O91–Co60 2.10, O91–Co64 2.15, O91–Co76 2.09, C92–Co59 1.98, C97–Co63 2.17, C98–Co63 2.06, O100–Co68 2.02, O100–Co76 1.92"], "rise_from_its_starting_place_Å": 0.2, "bader_charges_e": {"Co76": 1.01, "O77": -1.14, "O86": -1.17, "O91": -1.15, "O100": -1.16, "sum over the ligands": -3.06}, "moments_muB": {"cell": 133.05, "Co76": 2.23, "O77": 0.05, "O86": 0.06, "O91": 0.06, "O100": 0.04}, "work_function_eV": 4.48, "d_band_centres_from_the_fermi_level_eV": {"Co76": -1.79}, "cell's_moment_by_method_muB": {"r²SCAN+rVV10": 133.1, "rev-vdW-DF2": 127.5, "RPBE": 127.9}, "dipole_e_Å": 0.43, "positions_Å": "Co59 8.56 2.11 10.11; Co60 11.11 2.19 10.15; Co63 7.31 4.18 10.03; Co64 9.91 4.20 9.82; Co65 12.41 4.35 10.13; Co68 8.54 6.29 10.09; Co69 11.05 6.43 9.80; Co70 13.67 6.50 10.03; Co73 9.82 8.49 10.06; Co74 12.45 8.58 10.04; Co76 10.48 5.37 11.82; O77 12.37 5.10 12.02; C78 13.35 6.05 11.92; C79 14.49 5.65 12.85; F80 15.57 6.45 12.76; F81 14.91 4.39 12.61; F82 14.09 5.69 14.13; C83 13.11 7.50 11.90; C84 11.83 8.17 11.94; C85 11.61 9.28 12.92; O86 10.71 7.45 11.62; H87 13.91 8.08 12.36; H88 12.48 9.92 12.99; H89 11.40 8.85 13.90; H90 10.75 9.89 12.62; O91 10.28 3.29 11.74; C92 9.12 2.59 11.95; C93 9.28 1.57 13.06; F94 8.20 0.77 13.19; F95 10.35 0.78 12.89; F96 9.45 2.20 14.25; C97 7.83 3.28 11.93; C98 7.60 4.72 12.00; C99 6.39 5.18 12.78; O100 8.59 5.64 12.00; H101 7.02 2.70 12.36; H102 6.10 6.18 12.48; H103 5.55 4.50 12.66; H104 6.66 5.22 13.85"}, {"state": "Htfac", "formula": "C₅H₅O₂F₃", "bonded_neighbours_Å": {"H1": "O11 1.02"}, "bader_charges_e": {"H1": 0.65, "O11": -1.19}}, {"state": "H₂", "formula": "H₂", "bonded_neighbours_Å": {"H1": "H2 0.74"}, "bader_charges_e": {"H1": 0.0, "H2": 0.0}}, {"state": "the surface without its Co atom", "formula": "Co₇₅", "moments_muB": {"cell": 129.37}, "work_function_eV": 5.03, "dipole_e_Å": -0.01}, {"state": "Co(tfac)₂", "formula": "CoC₁₀H₈O₄F₆", "other_starts_relaxed_by_dft_lie_higher_by_eV": [0.16], "bonded_neighbours_Å": {"Co1": "O25 1.91, O11 1.91, O2 1.91, O16 1.91"}, "bader_charges_e": {"Co1": 1.42, "O2": -1.19, "O11": -1.21, "O16": -1.19, "O25": -1.21}, "moments_muB": {"molecule": 3.0, "Co1": 2.64}, "homo_lumo_gap_eV": {"r²SCAN+rVV10": 2.21}, "positions_Å": "Co1 10.85 9.39 10.57; O2 12.49 8.41 10.72; C3 13.39 8.50 9.83; C4 14.61 7.63 10.14; F5 15.58 7.73 9.21; F6 15.14 7.99 11.32; F7 14.26 6.34 10.22; C8 13.38 9.26 8.66; C9 12.32 10.09 8.26; C10 12.43 10.87 6.98; O11 11.23 10.25 8.91; H12 14.25 9.21 8.03; H13 13.37 10.68 6.47; H14 12.33 11.93 7.20; H15 11.59 10.60 6.33; O16 10.42 10.53 12.05; C17 9.34 10.39 12.69; C18 9.21 11.41 13.83; F19 8.06 11.27 14.52; F20 9.25 12.66 13.35; F21 10.22 11.26 14.70; C22 8.31 9.48 12.47; C23 8.31 8.51 11.45; C24 7.14 7.59 11.32; O25 9.24 8.35 10.60; H26 7.46 9.53 13.13; H27 6.68 7.73 10.34; H28 6.39 7.75 12.09; H29 7.49 6.56 11.35"}]}, "notes_on_the_results": {"doubts": ["In the surface with 2 tfac on its Co atom the ligands come within 2.4 Å of their periodic images, so its energy is that of a crowded layer."]}, "run_times": ["r²SCAN+rVV10 relaxation in our DFT code, with the learned potential PET-OMat choosing the steps, 2 runs (75 to 76 atoms): 1,879 to 3,106 s each on 32 vCPUs (AMD EPYC, Intel Xeon).", "r²SCAN+rVV10 single point in our DFT code, with a search for lower electronic states, 10 runs (75 to 104 atoms): 621 to 2,022 s each on 32 vCPUs (AMD EPYC, Intel Xeon).", "rev-vdW-DF2 single point in our DFT code, with a search for lower electronic states, 4 runs (75 to 104 atoms): 205 to 590 s each on 32 vCPUs (AMD EPYC).", "RPBE single point in our DFT code, with a search for lower electronic states, 4 runs (75 to 104 atoms): 283 to 900 s each on 32 vCPUs (Intel Xeon).", "search for low forms with the learned potential PET-MAD and D3(BJ), 3 runs (75 to 104 atoms): 1,083 to 2,339 s each on 16 vCPUs (AMD EPYC, Intel Xeon).", "r²SCAN+rVV10 relaxation in our DFT code, with the learned potential PET-MAD choosing the steps, 8 runs (90 to 104 atoms): 952 to 5,960 s each on 32 vCPUs (AMD EPYC, Intel Xeon).", "anneals by molecular dynamics, and relaxations with a learned potential, and not DFT, 3 runs (75 to 104 atoms): 64 to 119 s each on one shared H100.", "search for a molecule's low forms with the learned potential OrbMol-v2, 3 runs (2 to 29 atoms): 16 to 237 s each on 8 vCPUs (AMD EPYC).", "r²SCAN+rVV10 relaxation of a molecule in our DFT code, with the learned potential OrbMol-v2 choosing the steps, 4 runs (2 to 29 atoms): 10 to 1,258 s each on 16 vCPUs (AMD EPYC).", "r²SCAN+rVV10 single point of a molecule in our DFT code, with a search for lower electronic states, 3 runs (15 to 29 atoms): 43 to 903 s each on 16 vCPUs (AMD EPYC, Intel Xeon, Intel Xeon 6975P-C).", "rev-vdW-DF2 single point of a molecule in our DFT code, with a search for lower electronic states, 2 runs (15 to 29 atoms): 20 to 301 s each on 16 vCPUs (AMD EPYC, Intel Xeon).", "RPBE single point of a molecule in our DFT code, with a search for lower electronic states, 2 runs (15 to 29 atoms): 10 to 62 s each on 16 vCPUs (AMD EPYC).", "r²SCAN+rVV10 single point of a molecule in our DFT code, with a search for lower electronic states (2 atoms): 37 s on 8 vCPUs (AMD EPYC).", "rev-vdW-DF2 single point of a molecule in our DFT code, with a search for lower electronic states (2 atoms): 16 s on 8 vCPUs (AMD EPYC).", "RPBE single point of a molecule in our DFT code, with a search for lower electronic states (2 atoms): 8 s on 8 vCPUs (AMD EPYC).", "r²SCAN+rVV10 single point of the bulk crystal in our DFT code, with a search for lower electronic states (2 atoms): 6 s on 16 vCPUs (AMD EPYC).", "rev-vdW-DF2 single point of the bulk crystal in our DFT code, with a search for lower electronic states (2 atoms): 6 s on 16 vCPUs (AMD EPYC).", "RPBE single point of the bulk crystal in our DFT code, with a search for lower electronic states (2 atoms): 4 s on 16 vCPUs (AMD EPYC)."]}